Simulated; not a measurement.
{"fragment": "Ru(CH3C(O)CHC(CH2)O)(acac)", "formula": "RuC10H13O4", "abbreviations": {"acac": "acetylacetonate, C5H7O2"}, "face": "Ru(10-11)", "about": "Part of a network of reactions for the thermal atomic layer deposition of Ru on itself. The slab was cut from the crystal at rev-vdW-DF2's lattice (a = 2.711, c = 4.276 Å), and is 6.5 Å thick, with its lowest 50% of atoms held. In rev-vdW-DF2 its surface energy is 10% above that of the lowest face that was tried, (0001). In rev-vdW-DF2's tests of this slab with Cl, CO and an adatom, a finer k-mesh than the energies' moved an energy of adsorption by up to 0.02 eV (1.0%), a wider cell (where the site was the same) by 0.008 eV (0.4%), and more held layers by 0.09 eV (4.8%), where the percentages are of those energies' mean size.", "method": "Plane-wave PAW DFT. rev-vdW-DF2 made the structures and vibrations, from starts that learned potentials proposed, and r²SCAN+rVV10, optB88-vdW and RPBE are single points on those structures. optB88-vdW is close kin to rev-vdW-DF2, so their agreement shows little, and RPBE has no dispersion, so it binds large fragments too weakly. A star marks what is adsorbed. Each fragment is alone in its cell on a clean face, where a film that grows is crowded and rough. Energies are electronic, with no zero-point energy unless they say so. The slab is Ru96, with its lowest 48 atoms held, in a cell of 1.59 nm² by 25 Å, with a dipole correction. Its k-mesh is 2×2 shifted for structures and 2×2 shifted for energies, which are extrapolated from a Gaussian smearing of 0.2 eV. Each energy had a search for lower electronic states. rev-vdW-DF2's also tested for a magnet, and the other methods have spin only where it found one. Free molecules and solids were relaxed in rev-vdW-DF2 too, in cells and meshes of their own, and each method has one cutoff for them and the slab. Atoms count as bonded within 1.22 times the sum of their covalent radii plus 0.1 Å, and hollows of different stacking aren't told apart. Wavenumbers are with the slab held still, so by the reduced mass the stretch of a bond to one of its atoms is too low, by up to about half where that atom is much the lighter.", "search": "The learned potential PET-MAD relaxed 112 starts, which were made by docking it at random sites. It then tried 96 changes to the lowest. Another learned potential relaxed 144 more starts. DFT relaxed 4 of the proposed structures.", "known_errors": ["Against 9 binding energies of H, O and small molecules on Ru, Rh and Ir, derived from measurements, the mean absolute error was 0.33 eV (29% of the mean size) in rev-vdW-DF2, 0.49 (43%) in r²SCAN+rVV10, 0.33 (29%) in optB88-vdW and 0.29 (25%) in RPBE. In rev-vdW-DF2, all of them were too strong. RPBE's error is mostly that of NH₃ and two alkanes, which it binds too weakly or not at all. In rev-vdW-DF2, 7 differences between them of over 0.2 eV (0.61 on average) were 25% off, and 100% had the right sign. So rev-vdW-DF2 missed our pass mark (0.2 eV and 25%, with differences under 50% off and 85% right in sign). Trends between faces are barely tested. No measured case had a halogen, a precursor or a large ligand, or was on Mo or a compound.", "In all 26 whole reactions that were checked against tabulated enthalpies (of metal halides, carbonyls and RuO₄), all four methods put the way from the gaseous precursor to the film too far uphill, by a mean 1.6 to 1.9 eV a molecule (47% to 57% of the mean size). Their spread doesn't show this error, and how it's shared among the steps is unknown.", "A random 75 early fragments were searched again, about three times as hard and from another seed. In rev-vdW-DF2 that found a state over 0.1 eV lower (3% of a mean formation energy) in 6 of them, by at most 0.8 eV. The larger ones among them had had about 50 to 65 starts on PET-MAD, where later ones have 112."], "first_starts_that_became_something_else_on_PET-MAD": {"Ru(CH3C(O)CC(CH2)O)(acac)* + H*": 5, "Ru(CH3C(O)CHC(CH2)O)(CH3C(O)CC(CH3)O)* + H*": 2, "RuH(cyclo[C(C(CH3)(O))C(CH3)(O)OC(CH3)CH(C(CH)(O))])* + H*": 1, "Ru(CH3C(O)CC(CH2)O)(CH3C(O)CC(CH3)O)* + 2 H*": 1, "others": 4}, "formation_energy_eV": {"reaction": "Ru(solid) + 10 CH4(g) + 4 H2O(g) → Ru(CH3C(O)CHC(CH2)O)(acac)* + 17.5 H2(g)", "rev-vdW-DF2": 7.66, "r²SCAN+rVV10": 8.24, "optB88-vdW": 7.45, "RPBE": 13.18, "range": "5.73 eV, 63% of their mean size (0.79 eV without RPBE)", "signs": "agree"}, "in_rev-vdW-DF2": {"bonded": "Ru to 3 Ru; C to 1 Ru (×6); O to 1 Ru (×4)", "bonds_to_the_slab_Å": {"Ru1–Ru(s)": [2.49, 2.63, 2.81], "C2–Ru(s)": [2.2], "O6–Ru(s)": [2.19], "C7–Ru(s)": [2.19], "C9–Ru(s)": [2.29], "O14–Ru(s)": [2.09], "C19–Ru(s)": [2.21], "O20–Ru(s)": [2.19], "C21–Ru(s)": [2.32], "C23–Ru(s)": [2.25], "O28–Ru(s)": [2.16]}, "own_bonds_Å": {"C2–C5": 1.45, "Ru1–O6": 2.09, "C5–O6": 1.35, "C5–C7": 1.45, "C7–C9": 1.43, "C9–C10": 1.51, "Ru1–O14": 2.04, "C9–O14": 1.39, "C15–C19": 1.52, "Ru1–O20": 2.09, "C19–O20": 1.4, "C19–C21": 1.46, "C21–C23": 1.48, "C23–C24": 1.52, "Ru1–O28": 2.04, "C23–O28": 1.37}, "bader_charge_e": -1.45, "bader_charges_e": {"Ru1": 0.91, "C2": -0.18, "C5": 0.54, "O6": -1.06, "C7": -0.11, "C9": 0.43, "C10": 0.03, "O14": -1.0, "C15": 0.02, "C19": 0.4, "O20": -1.0, "C21": -0.17, "C23": 0.42, "C24": 0.03, "O28": -1.02}, "work_function_eV": {"clean": 5.2, "with_it": 4.21}, "d_band_centre_of_the_bonded_atoms_when_clean_eV": -1.38, "largest_move_of_a_slab_atom_Å": 0.21, "wavenumbers_cm-1": "73 81 96 117 148 155 166 185 202 219 227 234 239 247 253 261 267 280 284 294 309 340 345 365 384 407 428 439 463 491 535 539 569 586 637 648 672 750 770 822 825 857 872 930 939 978 989 996 1001 1007 1017 1059 1090 1134 1188 1198 1225 1255 1271 1343 1347 1349 1362 1364 1392 1406 1412 1419 1422 1425 1440 2800 2849 2901 2909 2923 2971 2989 2994 3020 3023 3029 3043 3049", "poses_and_their_eV_above_it_on_the_structures_mesh": [["Ru to 3 Ru; C to 1 Ru (×6); O to 1 Ru (×4)", 0.0], ["Ru to 4 Ru; C to 1 Ru (×6); O to 1 Ru (×4)", 0.05], ["Ru to 3 Ru; C to 1 Ru (×4); O to 1 Ru (×2); C to 2 Ru", 0.35]], "structure_Å": "Ru1 0.00 0.00 1.84; C2 -3.58 -2.57 1.85; H3 -4.27 -1.72 2.09; H4 -3.87 -3.49 2.38; C5 -2.18 -2.20 1.95; O6 -1.89 -0.89 1.86; C7 -1.17 -3.20 2.23; H8 -1.55 -4.11 2.71; C9 0.25 -3.04 2.20; C10 1.11 -4.03 2.94; H11 1.23 -3.70 3.99; H12 2.11 -4.10 2.49; H13 0.65 -5.03 2.93; O14 0.90 -1.82 2.11; C15 3.21 2.74 2.76; H16 4.13 2.21 2.44; H17 3.03 2.45 3.81; H18 3.40 3.82 2.71; C19 2.02 2.34 1.92; O20 1.85 0.95 1.97; C21 0.91 3.29 1.85; H22 1.19 4.25 2.29; C23 -0.54 3.04 2.00; C24 -1.25 3.89 3.03; H25 -0.92 3.58 4.04; H26 -1.02 4.95 2.89; H27 -2.34 3.75 2.96; O28 -1.02 1.75 1.97; Ru(s) -1.48 -1.08 -0.29; Ru(s) 0.23 0.95 -0.44; Ru(s) 1.17 -1.52 0.06; Ru(s) -3.26 -3.19 -0.23; Ru(s) -0.60 -3.67 0.17; Ru(s) 2.01 3.02 -0.18; Ru(s) 2.85 0.54 0.06; Ru(s) -1.76 2.63 0.14"}, "run_times": ["a search for a fragment's poses with the learned potential PET-MAD (124 atoms): 1,656 s on 16 vCPUs (Intel Xeon).", "relaxations with a learned potential, and not DFT (124 atoms): 33 s on one shared H100.", "rev-vdW-DF2 relaxation of a slab, 5 runs (96 to 124 atoms): 107 to 1,478 s each on 16 vCPUs (AMD EPYC, Intel Xeon).", "rev-vdW-DF2 single point on a slab, with a search for lower electronic states, 4 runs (96 to 124 atoms): 45 to 1,037 s each on 16 vCPUs (AMD EPYC, Intel Xeon).", "r²SCAN+rVV10 single point on a slab, with a search for lower electronic states, 2 runs (96 to 124 atoms): 422 to 534 s each on 16 vCPUs (Intel Xeon).", "optB88-vdW single point on a slab, with a search for lower electronic states, 2 runs (96 to 124 atoms): 58 to 90 s each on 16 vCPUs (AMD EPYC).", "RPBE single point on a slab, with a search for lower electronic states, 2 runs (96 to 124 atoms): 39 to 110 s each on 16 vCPUs (AMD EPYC, Intel Xeon).", "rev-vdW-DF2 force constants of an adsorbate by finite differences in the DFT code, 5 runs (124 atoms): 1,323 to 3,329 s each on 16 vCPUs (AMD EPYC, Intel Xeon)."]}